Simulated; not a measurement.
{"formula": "La2Ce3PuN6", "space_group": "C2/m", "property": "relaxed structure and formation energy", "method": {"name": "r²SCAN", "program": "dft", "known_error": "On compounds of Pa to Cm in our tests, with or without rVV10, it missed over 50 measured formation enthalpies by 0.07 to 0.08 eV per atom and 147 volumes by 2.2% on average."}, "notes": ["A learned potential took the relaxation's first steps, and DFT finished it. No distortion of lower symmetry was looked for, except any that an order of spins or orbitals brings, so the crystal may be unstable against one.", "The values with spin–orbit coupling rest on a further run, with no atom moved and the spins started along c. All the others leave it out. With Pa to Cm we haven't tested the coupling's effect on the formation energy against measurement, and it can differ much between functionals and between programs.", "The hull is built from a list of measured and predicted phases of these elements, in the same method. Most of those were relaxed by a learned potential and then loosely by DFT, which in a few left the potential's cell as it was.", "In our tests the cohesive energies of Th to Cm missed by up to 1 eV per atom.", "The density takes Pu's mass number as 244.", "The states at the Fermi level are averaged over about 0.1 eV.", "A label such as Ce1 counts that element's sites, in the structure's order.", "Our list of phases has no other structure of this formula, so none was compared.", "r²SCAN leaves the 4f electron of trivalent Ce at the Fermi level, which can make an insulator a metal. A partly filled 4f shell has several states in r²SCAN, and a calculation can end in one that is up to 0.1 eV per atom above the lowest.", "A partly filled 5f shell has several states in r²SCAN, and a calculation can end in one that is up to 0.1 eV per atom above the lowest, with another gap and another ranking of the magnetic orders. In our tests, r²SCAN's volumes for metals with moments on plutonium ran from 6% too small to 10% too large.", "The moments on plutonium are the spins alone, without the orbital moment, which opposes the spin and is usually as large or larger. The real moments on plutonium, and their order, may be quite different, and in many such metals they vanish. With five 5f electrons plutonium's real moment is about 1 μB at most, and with six it is zero, so a larger spin here doesn't mean a larger real moment.", "Plutonium has no stable isotope, so this crystal is radioactive.", "DFT can miss strong correlation in the 5f bands of plutonium, so the real states at the Fermi level may be quite different.", "r²SCAN can give a metal moments that are too large, or that the real one lacks, and can choose the wrong order.", "The moment on Ce is the spin alone, without the orbital moment, which opposes the spin and is usually larger."], "caution": "Some of these results are doubtful; see the notes after them.", "structure": {"cell": {"a": 6.269, "b": 10.863, "c": 6.285, "beta": 109.4}, "sites": [["La", "4g", 0, 0.1668, 0], ["Ce", "2c", 0, 0, 0.5], ["Ce", "4h", 0, 0.3349, 0.5], ["Pu", "2b", 0, 0.5, 0], ["N", "4i", 0.2702, 0, 0.2631], ["N", "8j", 0.245, 0.3422, 0.2607]], "relaxed_in": "r²SCAN", "before_relaxation": {"source": "a calculated one from the Alexandria database", "space_group": "C2/m", "cell": {"a": 6.262, "b": 10.846, "c": 6.251, "beta": 109.53}, "sites": [["La", "4g", 0, 0.1668, 0], ["Ce", "2c", 0, 0, 0.5], ["Ce", "4h", 0, 0.3348, 0.5], ["Pu", "2b", 0, 0.5, 0], ["N", "4i", 0.2718, 0, 0.263], ["N", "8j", 0.2445, 0.3428, 0.2615]]}}, "values": {"formation_energy_eV_per_atom": -1.613, "energy_above_hull_meV_per_atom": 16, "cohesive_energy_eV_per_atom": 5.93, "band_gap_eV": 0.0, "states_at_fermi_level_per_eV_per_atom": 0.63, "unenhanced_sommerfeld_coefficient_mJ_per_K2_per_mol_of_atoms": 1.47, "density_g_per_cm3": 8.44, "volume_Å3_per_atom": 16.82, "magnetic_order": "antiferromagnetic", "kind_of_order_is_decided_in_this_method": false, "net_moment_μB_per_formula_unit": 0.0, "formation_energy_with_spin_orbit_eV_per_atom": -1.618, "band_gap_with_spin_orbit_eV": 0.0, "states_at_fermi_level_with_spin_orbit_per_eV_per_atom": 0.74, "dimensions_of_bonding": 3, "is_polar": false, "nearest_neighbours_Å": {"Ce–N": 2.47, "Pu–N": 2.51, "La–N": 2.64}, "neighbours": {"La": "6 N (2 at 2.64 and 4 at 2.65 Å), 3 La at 3.62 Å, 3 Pu at 3.62 Å and 6 Ce at 3.63 Å [LaN₆ octahedron]", "Ce1": "6 N (4 at 2.48 and 2 at 2.60 Å), 6 Ce (4 at 3.61 and 2 at 3.64 Å), 2 Pu at 3.63 Å and 4 La at 3.63 Å [CeN₆ octahedron, angles 86 to 94°]", "Ce2": "6 N (2 at 2.47, 2 at 2.48 and 2 at 2.63 Å), 6 Ce (1 at 3.59, 2 at 3.61 and 3 at 3.64 Å), 2 Pu at 3.62 Å and 4 La at 3.63 Å [CeN₆ octahedron, angles 86 to 94°]", "Pu": "6 N (4 at 2.51 and 2 at 2.53 Å), 6 Ce (4 at 3.62 and 2 at 3.63 Å) and 6 La at 3.62 Å [PuN₆ octahedron, angles 86 to 94°]", "N1": "3 Ce (2 at 2.47 and 1 at 2.60 Å), 1 Pu at 2.53 Å and 2 La at 2.65 Å", "N2": "3 Ce (2 at 2.48 and 1 at 2.63 Å), 1 Pu at 2.51 Å and 2 La at 2.64 and 2.65 Å"}, "lowest_mixture_of_other_formulas": [{"formula": "LaCeN2", "space_group": "R-3m", "share_of_atoms": 0.667, "formation_energy_eV_per_atom": -1.619, "structure_is_from": "the Materials Project"}, {"formula": "CePuN2", "space_group": "R-3m", "share_of_atoms": 0.333, "formation_energy_eV_per_atom": -1.648, "structure_is_by_analogy": true}], "energy_above_that_mixture_meV_per_atom": 16}, "notes_on_the_results": {"notes": ["Through its 6 N, La shares edges with 3 La, 6 Ce and 3 Pu, and corners with 6 Ce. Through its 6 N, each Ce shares edges with 4 La, 6 Ce and 2 Pu, and corners with 4 La and 2 Pu. Through its 6 N, Pu shares edges with 6 La and 6 Ce, and corners with 6 Ce.", "The formation energy is relative to double hcp La, fcc Ce, distorted δ-Pu (not its usual form, antiferromagnetic in r²SCAN, unlike the real metal) and N₂ molecules.", "The magnetic order is undecided, since the lowest states are too close to rank with confidence."]}, "run_times": {"relaxation_and_ground_state": ["The learned potential PET-OMat, first guess at the structure, which DFT may not use (12 atoms): 7 s on 4 vCPUs (Intel Xeon).", "r²SCAN single point (12 atoms, 60 k-points, spin-polarised): 3.3 min on 4 vCPUs (Intel Xeon).", "r²SCAN single point, 26 runs (spin-polarised): from 31 s (12 atoms, 288 k-points, light settings) to 20 min (24 atoms, 256 k-points) on 16 vCPUs, summing to 2.1 h.", "r²SCAN relaxation (12 atoms, 6×6×6 k-mesh, spin-polarised, 9 steps): 4.2 min on 16 vCPUs (Intel Xeon).", "r²SCAN single point with band energies (24 atoms, 256 k-points, bands at 180 k-points, spin-polarised): 18 min on 16 vCPUs (Intel Xeon).", "r²SCAN single point with density of states (24 atoms, 54 k-points, 432-point k-mesh for the density of states, spin-polarised): 7.3 min on 16 vCPUs (Intel Xeon).", "r²SCAN+SOC single point with density of states (24 atoms, 54 k-points, 432-point k-mesh for the density of states): 55 min on 16 vCPUs (Intel Xeon).", "Together these used 56 vCPU-hours."]}}